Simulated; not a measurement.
{"formula": "AgCd2GaS4", "space_group": "Pmn2_1", "property": "spin–orbit splittings at the band edges", "method": {"name": "r²SCAN with spin–orbit coupling", "program": "dft", "known_error": "In our tests on 11 semiconductors with no atom heavier than tellurium, r²SCAN's split-off energies were typically 5% under the measured ones (in Carrier and Wei, arXiv:cond-mat/0403409), while its gaps are usually too narrow, and its spin splittings have had only one test against measurement (Sakano et al., arXiv:1205.3005)."}, "notes": ["The bands, and so the gap, were made self-consistent with spin–orbit coupling, with no atom moved.", "The remaining notes are on the crystal's structure and ground state.", "r²SCAN puts Cu's and Ag's filled d levels too high, so such a compound's gap is typically 0.6 to 1.1 eV too narrow, and can close."], "structure": {"cell": {"a": 8.179, "b": 6.925, "c": 6.632}, "sites": [["Ag", "2a", 0, 0.1595, 0], ["Cd", "4b", 0.2471, 0.324, 0.496], ["Ga", "2a", 0, 0.8227, 0.4998], ["S", "2a", 0, 0.1338, 0.6144], ["S", "2a", 0, 0.8198, 0.1556], ["S", "4b", 0.2325, 0.675, 0.6125]], "relaxed_in": "r²SCAN", "starting_structure": "a measured one from the Crystallography Open Database"}, "values": {"r²SCAN_gap_without_the_coupling_eV": 1.59, "r²SCAN_gap_with_the_coupling_eV": 1.58, "valence_top_at": "Γ", "conduction_bottom_at": "Γ", "valence_spin_splitting_meV": 3, "valence_spin_splitting_coefficient_α_eV_Å": "under 0.05", "conduction_spin_splitting_meV": 0, "conduction_spin_splitting_coefficient_α_eV_Å": "under 0.05"}, "measured": ["Measured: band gap 2.28 eV (single crystal, 297 K, optical absorption edge).", "Measured: optical gap 2.15 eV (orthorhombic, 300 K)."], "ground_state": {"method": "r²SCAN", "program": "dft", "energy_above_hull_meV_per_atom": 0, "magnetic_order": "none"}, "notes_on_the_results": {"notes": ["Without the coupling, neither edge is a threefold level that lies clear of the other bands, so no split-off energy is given.", "Spins at the valence edge: the band's two branches lie 3.1 meV apart. The edge lies 0.036 Å⁻¹ from Γ, where time reversal makes them meet, and under 1 meV higher than the band there. Near Γ they have no splitting that is linear in k, or one with a coefficient under 0.05 eV Å.", "Spins at the conduction edge: the band's two branches lie within 1 meV of each other. Near Γ they have no splitting that is linear in k, or one with a coefficient under 0.05 eV Å."]}, "run_times": {"this_property": ["r²SCAN+SOC single point with band energies (16 atoms, 36 k-points, with a search for the band edges): 13 min on 16 vCPUs (Intel Xeon)."]}}